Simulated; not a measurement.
{"formula": "CsBaP3", "space_group": "C2/m", "property": "electric field gradients and quadrupole couplings", "method": {"name": "r²SCAN+rVV10", "program": "dft", "known_error": "In our tests on 74 crystals, 83 quadrupole couplings of various elements lay typically 10% from the measured ones, and within 25% four times in five, though small ones can be far off."}, "notes": ["The gradients are for atoms at rest. Vzz is the tensor's principal value of largest size. A coupling is the size of eQVzz/h, for the isotope's tabulated quadrupole moment Q (Stone, IAEA, INDC(NDS)-0833, 2021). A site's number counts its element's sites in the structure's order."], "caution": "The crystal's structure or ground state is in some doubt; see the notes after the results.", "values": {"sites": {"Cs": {"Vzz_1e21_V_per_m2": -5.99, "asymmetry": 0.78, "isotope": "133Cs", "quadrupole_coupling_size_MHz": 0.497, "highest_NQR_line_MHz": 0.1}, "Ba": {"Vzz_1e21_V_per_m2": 7.44, "asymmetry": 0.12, "Vzz_axis": "at 52° to its shortest bond (to P)", "isotope": "137Ba", "quadrupole_coupling_size_MHz": 42.4, "highest_NQR_line_MHz": 21.3}, "P1": {"Vzz_1e21_V_per_m2": -11.4, "asymmetry": 0.56}, "P2": {"Vzz_1e21_V_per_m2": -10.6, "asymmetry": 0.54}}}, "structure": {"cell": {"a": 9.476, "b": 8.407, "c": 9.191, "beta": 119.94}, "sites": [["Cs", "4g", 0, 0.2399, 0], ["Ba", "4i", 0.275, 0, 0.4902], ["P", "4i", 0.1769, 0, 0.7701], ["P", "8j", 0.037, 0.218, 0.6366]], "relaxed_in": "r²SCAN+rVV10", "starting_structure": "a guess, made by putting other elements into another crystal's structure, and relaxing or resizing it with learned potentials"}, "ground_state": {"method": "r²SCAN+rVV10", "program": "dft", "energy_above_hull_meV_per_atom": 33, "magnetic_order": "none"}, "notes_on_the_results": {"notes": ["The remaining notes are on the crystal's structure and ground state.", "At its size, the gap in r²SCAN+rVV10 is typically 20 to 40% too narrow, by our tests, and can be under half the real one."]}, "run_times": {"this_property": ["r²SCAN+rVV10 single point with electric field gradients (10 atoms, 128 k-points): 13 s on 16 vCPUs (Intel Xeon)."]}}